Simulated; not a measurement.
{"formula": "Zr2TiPt4Sb4", "space_group": "I-42m", "property": "elastic stiffness", "method": {"name": "r²SCAN, from the stresses under strains of about 1% with the atoms relaxed, at 0 K", "program": "dft", "known_error": "In our tests of r²SCAN on semiconductors and insulators without moments, the bulk modulus was typically 6% from the measured one (167 crystals), and the shear modulus 4%, mostly too high (57)."}, "notes": ["The constants are the independent ones, in Voigt's notation, with x along a and y in the plane of a and b.", "The first three moduli are a polycrystal's, as Hill's means of Reuss's and Voigt's bounds, and they give the sound speeds and the Debye temperature. The hydrostatic bulk modulus is a single crystal's, in the limit of zero pressure. The minimum conductivity is Cahill's estimate of what vibrations alone would carry in the same solid fully disordered, at high temperature, and isn't the crystal's.", "An elastically stable crystal can still have unstable vibrations.", "The values leave out spin–orbit coupling."], "caution": "The crystal's structure or ground state is in some doubt; see the notes after the results.", "structure": {"cell": {"a": 6.315, "c": 12.45}, "sites": [["Zr", "4d", 0, 0.5, 0.25], ["Ti", "2a", 0, 0, 0], ["Pt", "8i", 0.2294, 0.2294, 0.127], ["Sb", "4c", 0, 0.5, 0], ["Sb", "4e", 0, 0, 0.2682]], "relaxed_in": "r²SCAN", "starting_structure": "a calculated one from the Open Quantum Materials Database"}, "values": {"bulk_modulus_GPa": 127, "shear_modulus_GPa": 52.9, "young_modulus_GPa": 139, "poisson_ratio": 0.32, "elastically_stable": true, "elastic_constants_GPa": {"C11": 183, "C12": 99.1, "C13": 96.9, "C33": 187, "C44": 58.1, "C66": 65.3}, "density_g_per_cm3": 10.0, "hydrostatic_bulk_modulus_GPa": 127, "bulk_modulus_bounds_GPa": [127, 127], "shear_modulus_bounds_GPa": [52.2, 53.7], "universal_anisotropy_index": 0.14, "bulk_over_shear_modulus": 2.39, "young_moduli_along_x_y_z_GPa": [115, 115, 121], "linear_compressibilities_along_x_y_z_per_TPa": [2.65, 2.65, 2.59], "longitudinal_sound_speed_km_per_s": 4.44, "transverse_sound_speed_km_per_s": 2.3, "mean_sound_speed_km_per_s": 2.57, "debye_temperature_K": 271, "minimum_lattice_thermal_conductivity_W_per_m_K": 0.63}, "ground_state": {"method": "r²SCAN", "program": "dft", "energy_above_hull_meV_per_atom": 4, "magnetic_order": "none"}, "notes_on_the_results": {"notes": ["The remaining notes are on the crystal's structure and ground state.", "Without spin–orbit coupling, a narrow gap in r²SCAN of a compound of Sb, Te, Hg or Tl can be too wide as well as too narrow."]}, "run_times": {"this_property": ["r²SCAN relaxation in a fixed cell for the elastic constants, 2 runs (11 atoms, 75 k-points, 5 steps): 26 to 29 s each on 16 vCPUs (AMD EPYC).", "r²SCAN relaxation in a fixed cell for the elastic constants, 3 runs (11 atoms, 75 k-points): from 20 s (1 step) to 55 s (4 steps) on 4 vCPUs (AMD EPYC), summing to 2.0 min.", "Together these used 23 vCPU-minutes."]}}